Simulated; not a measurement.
{"formula": "Tl4PbPu3O12", "space_group": "Im-3m", "property": "magnetic ground state among collinear orders", "method": {"name": "r²SCAN+U (U = 1 eV on Pu)", "program": "dft", "known_error": "Our tests don't give its error for the magnetic order of a compound of Np or Pu, and it can choose the wrong order, or give one to a crystal that really has none."}, "notes": ["The moments are spins alone, and a site's is that within a sphere whose radius is about 0.4 of its atom's shortest bond.", "A label such as O1 counts that element's sites, in the structure's order.", "The values with spin–orbit coupling rest on a further run, with no atom moved and the spins started along c. All the others leave it out. A small change in an actinide's spin doesn't show that the coupling matters little.", "The moments on plutonium are the spins alone, without the orbital moment, which opposes the spin and is usually as large or larger. The real moments on plutonium, and their order, may be quite different, or they may vanish.", "With spin–orbit coupling a gap in r²SCAN+U is usually too narrow, so it needn't be nearer the real one than the gap without."], "caution": "Some of these results are doubtful; see the notes after them.", "values": {"magnetic_order": "antiferromagnetic", "kind_of_order_is_decided_in_this_method": true, "net_moment_μB_per_formula_unit": 0.0, "site_moments_μB": {"Pu": [1.96, -1.96], "O1": [0.1, -0.1, 0.05, -0.05], "O2": [0.11, -0.11]}, "with_spin_orbit": {"sizes_of_spin_moments_μB": {"Pu": 1.79}}, "without_it_on_the_same_k_points": {"sizes_of_spin_moments_μB": {"Pu": 1.96}}, "list_of_orders": [{"order": "the ground state's order (spins opposed in 1/3 of the Pu–Pu pairs at 4.36 Å and half at 6.16 Å)", "energy_meV_per_magnetic_atom": -1.6}, {"order": "parallel spins", "energy_meV_per_magnetic_atom": 0}, {"order": "spins opposed in 1/3 of the Pu–Pu pairs at 4.36 Å and 2/3 at 6.16 Å", "energy_meV_per_magnetic_atom": 2.3}, {"order": "spins opposed in 2/3 of the Pu–Pu pairs at 4.36 Å and half at 6.16 Å", "energy_meV_per_magnetic_atom": 2.8}, {"order": "spins opposed in all of the Pu–Pu pairs at 4.36 Å and none at 6.16 Å", "energy_meV_per_magnetic_atom": 11.3}]}, "structure": {"cell": {"a": 8.713}, "sites": [["Tl", "8c", 0.25, 0.25, 0.25], ["Pb", "2a", 0, 0, 0], ["Pu", "6b", 0, 0.5, 0.5], ["O", "12d", 0.25, 0, 0.5], ["O", "12e", 0.2816, 0, 0]], "relaxed_in": "r²SCAN+U (U = 1 eV on Pu)", "starting_structure": "a calculated one from the Alexandria database"}, "ground_state": {"method": "r²SCAN+U", "program": "dft", "energy_above_hull_meV_per_atom": 178}, "notes_on_the_results": {"notes": ["By their coarse meshes of k-points, the list's energies can be several meV off.", "Spins are opposed in 1/3 of the Pu–Pu pairs at 4.36 Å and in half at 6.16 Å. The spins form (110) layers 3.1 Å apart, two up and two down. The pairs that O bridges at over 140° are Pu–O–Pu at 4.36 Å (180°), 1/3 opposed.", "This is the lowest state found from seven collinear starts. The list's distances and energies, per Pu, are from rougher runs with fewer k-points, on the structure relaxed from parallel spins. With the two compared states relaxed and with the full k-points, this state lies 2.0 meV per Pu below parallel spins. The list leaves out further states, from +6.5 up.", "An order of the f orbitals shifts atoms by up to 0.09 Å, which is averaged out in the structure that is given. Before that averaging, Pu has 6 O at 1.90 to 2.26 Å.", "The electrons with a U may settle in several states, and this is the lowest that a search found in this cell. The orbitals with a U have less symmetry than the starting structure, and the atoms were free to follow. A run that starts from free atoms' orbitals, with high parallel spins, ends instead in another insulating state. That lies 2 meV per atom above the lowest state that a search of the orbitals finds, with both on a starting guess that a learned potential had relaxed and DFT hadn't.", "The ground state's band edges weren't searched for again with spin–orbit coupling, so its gap with that may be too wide."]}}